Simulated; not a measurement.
{"formula": "Tl2BaSn2S4", "space_group": "C2/m", "property": "spin–orbit splittings at the band edges", "method": {"name": "r²SCAN with spin–orbit coupling", "program": "dft", "known_error": "In our tests on 11 semiconductors with no atom heavier than tellurium, r²SCAN's split-off energies were typically 5% under the measured ones (in Carrier and Wei, arXiv:cond-mat/0403409), while its gaps are usually too narrow, and its spin splittings have had only one test against measurement (Sakano et al., arXiv:1205.3005)."}, "notes": ["The bands, and so the gap, were made self-consistent with spin–orbit coupling, with no atom moved.", "The crystal has an inversion, which with time reversal keeps every level twofold, so no band's spins are split.", "Coordinates of k are in the reciprocal axes of the conventional cell.", "The remaining notes are on the crystal's structure and ground state.", "Without spin–orbit coupling, a narrow gap in r²SCAN+rVV10 of a compound of Sb, Te, Hg or Tl can be too wide as well as too narrow.", "With spin–orbit coupling a gap in r²SCAN+rVV10 is usually too narrow, so it needn't be nearer the real one than the gap without."], "structure": {"cell": {"a": 18.396, "b": 4.046, "c": 7.98, "beta": 117.49}, "sites": [["Tl", "4i", 0.1047, 0, 0.579], ["Ba", "2a", 0, 0, 0], ["Sn", "4i", 0.2923, 0, 0.899], ["S", "4i", 0.1861, 0, 0.2751], ["S", "4i", 0.4306, 0, 0.1906]], "relaxed_in": "r²SCAN+rVV10", "starting_structure": "a calculated one from the Alexandria database"}, "values": {"r²SCAN_gap_without_the_coupling_eV": 0.68, "r²SCAN_gap_with_the_coupling_eV": 0.53, "valence_top_at": "near k = (0.99, 0.14, −0.5)", "conduction_bottom_at": "near k = (0.98, 0.26, −0.49)", "valence_spin_splitting_meV": 0, "valence_spin_splitting_coefficient_α_eV_Å": 0, "conduction_spin_splitting_meV": 0, "conduction_spin_splitting_coefficient_α_eV_Å": 0}, "ground_state": {"method": "r²SCAN+rVV10", "program": "dft", "energy_above_hull_meV_per_atom": 76, "magnetic_order": "none"}, "notes_on_the_results": {"notes": ["Without the coupling, neither edge is a threefold level that lies clear of the other bands, so no split-off energy is given."]}, "run_times": {"this_property": ["r²SCAN single point, 2 runs (9 atoms): 12 s (36 k-points) and 27 s (135 k-points) on 4 vCPUs (Intel Xeon).", "r²SCAN single point with band energies (9 atoms, 80 k-points, bands at 158 k-points): 19 s on 16 vCPUs (Intel Xeon).", "r²SCAN single point with band energies (9 atoms, 80 k-points, bands at 23 k-points): 22 s on 4 vCPUs (Intel Xeon).", "r²SCAN+SOC single point with band energies (9 atoms, 64 k-points, with a search for the band edges over many further k-points): 20 s on 16 vCPUs (Intel Xeon).", "Together these used 14 vCPU-minutes."]}}